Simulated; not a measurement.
{"formula": "Rb3Cu2CdCl9", "space_group": "P-3m1", "property": "relaxed structure and formation energy", "method": {"name": "r²SCAN+rVV10", "program": "dft", "known_error": "On compounds with a large volume per atom in our tests, it missed measured formation enthalpies by 0.06 eV per atom and volumes by 1.7% on average. Its competing phases and elements may have used any of our builds. Put on one zero, their energies agreed within 0.13 meV per atom in nine of ten, but about one magnetic run in fifty ended in another state."}, "notes": ["A learned potential took the relaxation's first steps, and DFT finished it. No distortion of lower symmetry was looked for, except any that an order of spins or orbitals brings, so the crystal may be unstable against one.", "The hull is built from a list of measured and predicted phases of these elements, in the same method. Most of those were relaxed by a learned potential and then loosely by DFT, which in a few left the potential's cell as it was.", "In our tests the cohesive energies of 22 transition metals missed by 0.4 eV per atom on average, and a compound carries its elements' errors in proportion.", "A label such as Rb1 counts that element's sites, in the structure's order.", "The formation energy is relative to bcc Rb, fcc Cu, hcp Cd and Cl₂ molecules.", "Our list of phases has no other structure of this formula, so none was compared.", "Without a U, r²SCAN+rVV10 can turn an insulating oxide or halide with moments into a metal.", "r²SCAN+rVV10 can give a metal moments that are too large, or that the real one lacks, and can choose the wrong order."], "caution": "Some of these results are doubtful; see the notes after them.", "structure": {"cell": {"a": 6.975, "c": 8.57}, "sites": [["Rb", "1a", 0, 0, 0], ["Rb", "2d", "1/3", "2/3", 0.3335], ["Cu", "2d", "1/3", "2/3", 0.8448], ["Cd", "1b", 0, 0, 0.5], ["Cl", "3e", 0.5, 0, 0], ["Cl", "6i", 0.1725, 0.8275, 0.6776]], "relaxed_in": "r²SCAN+rVV10", "before_relaxation": {"source": "a calculated one from the Alexandria database", "space_group": "P-3m1", "cell": {"a": 7.096, "c": 8.727}, "sites": [["Rb", "1a", 0, 0, 0], ["Rb", "2d", "1/3", "2/3", 0.3326], ["Cu", "2d", "1/3", "2/3", 0.8454], ["Cd", "1b", 0, 0, 0.5], ["Cl", "3e", 0.5, 0, 0], ["Cl", "6i", 0.1726, 0.8274, 0.678]]}}, "values": {"formation_energy_eV_per_atom": -1.545, "energy_above_hull_meV_per_atom": 32, "cohesive_energy_eV_per_atom": 3.14, "band_gap_eV": 0.0, "states_at_fermi_level_per_eV_per_atom": 0.05, "unenhanced_sommerfeld_coefficient_mJ_per_K2_per_mol_of_atoms": 0.12, "density_g_per_cm3": 3.75, "volume_Å3_per_atom": 24.07, "magnetic_order": "antiferromagnetic", "kind_of_order_is_decided_in_this_method": true, "net_moment_μB_per_formula_unit": 0.0, "dimensions_of_bonding": 3, "is_polar": false, "nearest_neighbours_Å": {"Cu–Cl": 2.41, "Cd–Cl": 2.58, "Rb–Cl": 3.46}, "neighbours": {"Rb1": "12 Cl (6 at 3.46 and 6 at 3.49 Å) [RbCl₁₂ cuboctahedron]", "Rb2": "12 Cl (6 at 3.49, 3 at 3.50 and 3 at 3.53 Å) [RbCl₁₂ cuboctahedron]", "Cu": "6 Cl at 2.41 Å [CuCl₆ octahedron]", "Cd": "6 Cl at 2.58 Å [CdCl₆ octahedron]", "Cl1": "2 Cu at 2.41 Å (180° apart) and 4 Rb (2 at 3.49 and 2 at 3.50 Å)", "Cl2": "1 Cu at 2.41 Å, 1 Cd at 2.58 Å (Cu–Cl–Cd 180°) and 4 Rb (1 at 3.46, 2 at 3.49 and 1 at 3.53 Å)"}, "lowest_mixture_of_other_formulas": [{"formula": "RbCuCl3", "space_group": "I4/mcm", "share_of_atoms": 0.667, "formation_energy_eV_per_atom": -1.451, "structure_is_from": "the Materials Project"}, {"formula": "RbCdCl3", "space_group": "Pnma", "share_of_atoms": 0.333, "formation_energy_eV_per_atom": -1.829, "structure_is_from": "the Materials Project"}], "energy_above_that_mixture_meV_per_atom": 32}, "notes_on_the_results": {"notes": ["The states at the Fermi level are averaged over about 0.1 eV. Its bands overlap so little that this average may be what gives it most of them, so they and the Sommerfeld coefficient are only rough.", "Through its 6 Cl, Cu shares corners with 3 Cu (Cu–Cl–Cu 180°) and 3 Cd. Through its 6 Cl, Cd shares corners with 6 Cu. That count leaves out Rb.", "In its magnetic order, a distortion strains the crystal by up to 0.9% and shifts atoms by up to 0.04 Å, which is averaged out in the structure that is given. Before that averaging, Cu has 6 Cl at 2.35 to 2.45 Å.", "Any gap is under 0.05 eV, as the valence and conduction bands touch or nearly do."]}, "run_times": {"relaxation_and_ground_state": ["The learned potential PET-MAD, first guess at the structure, which DFT may not use (15 atoms): 16 s on 4 vCPUs (AMD EPYC).", "r²SCAN+rVV10 single point, 2 runs (15 atoms): 18 s (72 k-points, light settings) and 22 s (36 k-points, spin-polarised) on 4 vCPUs (Intel Xeon).", "r²SCAN+rVV10 single point, 11 runs (spin-polarised): from 8 s (30 atoms, 36 k-points, light settings) to 63 s (30 atoms, 120 k-points) on 16 vCPUs, summing to 4.3 min.", "r²SCAN+rVV10 relaxation, 3 runs (spin-polarised): from 21 s (15 atoms, 135 k-points, 6 steps) to 85 s (30 atoms, 60 k-points, 5 steps) on 16 vCPUs (Intel Xeon), summing to 2.3 min.", "r²SCAN+rVV10 single point with band energies, 2 runs (30 atoms, 120 k-points, spin-polarised): 1.9 min (bands at 46 k-points) and 2.8 min (bands at 117 k-points) on 16 vCPUs (Intel Xeon).", "Together these used 3.1 vCPU-hours."]}}